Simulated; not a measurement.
{"formula": "ZnS", "space_group": "R3m", "property": "point defect", "of": {"defect": "F on S's site", "site": ["S", "3a", 0, 0, 0.5834]}, "method": {"name": "HSE06 supercell at one k-point, with the atoms held where r²SCAN left them after a search in PBEsol, and corrected for its size", "program": "VASP 6.6.1, with our DFT code for the band gap and the permittivities, and pydefect 0.10.1 for the correction", "known_error": "Twenty donors' levels were 0.13 eV from measured ones on average, but the eight deeper than 0.1 eV were 0.3 off and the worst 1.2."}, "notes": ["Only the nearest neighbours are listed, so longer bonds may be left out.", "The remaining notes are on the crystal's structure and ground state.", "The gap in r²SCAN is typically 20 to 30% too narrow, by our tests."], "caution": "Some of these results are doubtful; see the notes after them.", "structure": {"cell": {"a": 3.807, "c": 46.802}, "sites": [["Zn", "3a", 0, 0, 0], ["Zn", "3a", 0, 0, 0.1334], ["Zn", "3a", 0, 0, 0.2667], ["Zn", "3a", 0, 0, 0.4001], ["Zn", "3a", 0, 0, 0.5335], ["S", "3a", 0, 0, 0.0499], ["S", "3a", 0, 0, 0.1833], ["S", "3a", 0, 0, 0.3166], ["S", "3a", 0, 0, 0.45], ["S", "3a", 0, 0, 0.5834]], "relaxed_in": "r²SCAN", "starting_structure": "a measured one from the Crystallography Open Database"}, "values": {"host_band_gap_eV": 3.42, "stable_charges": [1, -1], "transition_levels": [{"charges": "+1/-1", "above_valence_band_eV": 2.63, "below_conduction_band_eV": 0.79}]}, "ground_state": {"method": "r²SCAN", "program": "our DFT code", "energy_above_hull_meV_per_atom": 0, "magnetic_order": "none"}, "notes_on_the_results": {"notes": ["Charges from +1 to −1 were calculated, in a supercell of 70 atoms whose images lie 10.1 Å apart. There, at one k-point, VASP relaxed twelve defect structures with PBEsol, and then, with r²SCAN, the best at each charge that the defect held. A relaxation stops, often at its first step in the second functional, once it is predicted to gain under 4 meV more in the first or 8 meV in the second, and that gain is counted. One that runs out of steps may have up to 50 meV left. The size correction (after Kumagai and Oba) uses a static permittivity of 8.3 to 8.7 by axis. Of three sites it is on the one that is lowest at a charge of +1, by 0.01 and 0.03 eV in PBEsol. Its other charges were started only there, and on another site its levels may differ. Of the five sites that S has, only three were calculated.", "VASP then ran HSE06 on four of the defect's structures and on the perfect cell, with the atoms held. Those are the states that were stable in r²SCAN or might become so, and the hybrid hasn't tested any other charge. The valence-band top is the perfect cell's highest level, moved by r²SCAN's step from its k-point to the true top, and the gap of 3.4 eV is HSE06's by our DFT code.", "As the Fermi level rises through the gap, the defect's charge goes from +1 to −1. (+1/−1) lies 2.63 eV above the valence-band top and 0.79 eV below the conduction-band bottom. It takes more than one electron at once (negative U), and there the charge 0 lies 0.30 eV higher.", "Counting from the valence-band top, the study from r²SCAN's energies, in the same gap, has (+1/−1) at 2.53 eV.", "At a charge of +1, it has 3 Zn at 2.19 to 2.23 Å, where S had 4 Zn at 2.33 Å, and lies 0.5 Å off the site. At a charge of −1, it has 3 Zn at 2.00 to 2.45 Å, where S had 4 Zn at 2.33 Å, and lies 1.1 Å off the site, and one Zn atom has moved 0.8 Å towards the defect's site.", "HSE06 often makes so wide a gap too narrow, by a few tenths of an eV or, in the widest, by over 2 eV, so levels may lie further from one edge or both than is given, and one just inside the true gap may be missed.", "Another form of this crystal is 2 meV per atom lower, so this one may be unstable to a distortion that this supercell can't hold."]}, "run_times": {"this_property": ["Our DFT code, r²SCAN single point (10 atoms, 64 k-points): 6 s on 4 vCPUs (Intel Xeon).", "Our DFT code, HSE06 single point (10 atoms, 64 k-points): 31 s on 16 vCPUs (Intel Xeon).", "Our DFT code, r²SCAN single point with band energies (10 atoms, 121 k-points, bands at 4 k-points): 17 s on 4 vCPUs (Intel Xeon).", "Our DFT code, r²SCAN DFPT Γ-point phonons, permittivity and Born charges with their ground state (10 atoms, 100 k-points, 240-point k-mesh for the field's response in a reduced basis): 8.2 min on 16 vCPUs (Intel Xeon).", "pydefect, finite-size charge corrections, 16 runs: 2 to 3 s each on 4 vCPUs (AMD EPYC), summing to 36 s.", "Its runs, timed or not, include those on the perfect crystal, and the semilocal search for the defect's structures."]}}